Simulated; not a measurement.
{"material": "NbRh", "structure_type": "space group P2/m", "space_group": "P2/m (10)", "method": "Plane-wave PAW DFT, on a perfect, fully ordered crystal. r²SCAN, PBEsol and RPBE each relaxed it at 0 K within its space group, and searched its primitive cell for a lower electronic or magnetic state. Each keeps its own lattice. The main method is r²SCAN, whose lattice and moments any further method takes, with no such search. Spin–orbit coupling is left out unless it's named. The linearised Boltzmann equation was solved with harmonic phonons and their couplings from density-functional perturbation theory. It leaves out thermal expansion, anharmonicity, defects, and scattering by other electrons or by spins. A mean resistivity is that of the mean conductivity. A mean free path is the Fermi surface's ρλ over the resistivity, unless it's weighted by the current.", "lab_check": "This method missed its lab check. At room temperature the main method differed from the measured phonon-limited resistivities of 10 compounds by a factor of 1.6 on average (7 too low). Studies of one compound can differ by 70%. It differed from 16 less certain values, most of which include defects' resistance, by a factor of 1.9 on average (15 too low).", "conventional_cell_by_method": {"r²SCAN": {"a_A": 4.867, "b_A": 2.8379, "c_A": 7.0245, "beta_deg": 104.16}, "PBEsol": {"a_A": 4.8315, "b_A": 2.8202, "c_A": 6.9709, "beta_deg": 103.94}, "RPBE": {"a_A": 4.9153, "b_A": 2.8702, "c_A": 7.098, "beta_deg": 104.15}}, "primitive_cell_in_r²SCAN": {"vectors_A": [[4.867, 0.0, 0.0], [0.0, 2.8379, 0.0], [-1.7184, 0.0, 6.8111]], "fractional_sites": [["Nb", 0.0, 0.0, 0.0], ["Nb", 0.2553, 0.0, 0.6646], ["Nb", 0.7447, 0.0, 0.3354], ["Rh", 0.5, 0.5, 0.0], ["Rh", 0.2556, 0.5, 0.3323], ["Rh", 0.7444, 0.5, 0.6677]]}, "doubts": ["Some of these results are doubtful; see the notes after them."], "no_result_at_295_K": {"r²SCAN": "Its harmonic phonons have imaginary modes, of up to 7.8i meV, beside which the resistivity has no converged value. With any such modes left out, the bulk's mean came to 71.2 µΩ cm at 295 K, which may be far off.", "PBEsol": "Its harmonic phonons have imaginary modes, of up to 5.6i meV, beside which the resistivity has no converged value. With any such modes left out, the bulk's mean came to 46.5 µΩ cm at 295 K, which may be far off.", "RPBE": "Its harmonic phonons have imaginary modes, of up to 5.8i meV, beside which the resistivity has no converged value. With any such modes left out, the bulk's mean came to 64 µΩ cm at 295 K, which may be far off.", "r²SCAN with spin–orbit coupling": "Its harmonic phonons have imaginary modes, of up to 7.9i meV, beside which the resistivity has no converged value. With any such modes left out, the bulk's mean came to 74.1 µΩ cm at 295 K, which may be far off."}, "no_result_at_373_K": {"r²SCAN": "Its harmonic phonons have imaginary modes, of up to 7.6i meV, beside which the resistivity has no converged value. With any such modes left out, the bulk's mean came to 89.9 µΩ cm at 373 K, which may be far off.", "PBEsol": "Its harmonic phonons have imaginary modes, of up to 5i meV, beside which the resistivity has no converged value. With any such modes left out, the bulk's mean came to 58.4 µΩ cm at 373 K, which may be far off.", "RPBE": "Its harmonic phonons have imaginary modes, of up to 5.4i meV, beside which the resistivity has no converged value. With any such modes left out, the bulk's mean came to 79.2 µΩ cm at 373 K, which may be far off.", "r²SCAN with spin–orbit coupling": "Its harmonic phonons have imaginary modes, of up to 7.6i meV, beside which the resistivity has no converged value. With any such modes left out, the bulk's mean came to 94 µΩ cm at 373 K, which may be far off."}, "no_result_at_673_K": {"r²SCAN": "Its harmonic phonons have imaginary modes, of up to 6.7i meV, beside which the resistivity has no converged value. With any such modes left out, the bulk's mean came to 160 µΩ cm at 673 K, which may be far off.", "PBEsol": "Its harmonic phonons have imaginary modes, of up to 2.1i meV, beside which the resistivity has no converged value. With any such modes left out, the bulk's mean came to 101 µΩ cm at 673 K, which may be far off.", "RPBE": "Its harmonic phonons have imaginary modes, of up to 3i meV, beside which the resistivity has no converged value. With any such modes left out, the bulk's mean came to 134 µΩ cm at 673 K, which may be far off.", "r²SCAN with spin–orbit coupling": "Its harmonic phonons have imaginary modes, of up to 6.7i meV, beside which the resistivity has no converged value. With any such modes left out, the bulk's mean came to 167 µΩ cm at 673 K, which may be far off."}, "notes_on_the_results": {"doubts": ["In r²SCAN and r²SCAN with spin–orbit coupling the program warned that its phonons hadn't converged with their meshes.", "Its lattice has imaginary harmonic phonons at 295 K in r²SCAN, PBEsol, RPBE and r²SCAN with spin–orbit coupling, of up to 7.9i meV. Whether the real crystal keeps this structure wasn't calculated."]}, "run_times": ["r²SCAN relaxation of the crystal, with a search for lower electronic states, in the DFT code (6 atoms): 340 s on 32 vCPUs (AMD EPYC 9755).", "PBEsol relaxation of the crystal, with a search for lower electronic states, in the DFT code (6 atoms): 108 s on 32 vCPUs (Intel Xeon).", "RPBE relaxation of the crystal, with a search for lower electronic states, in the DFT code (6 atoms): 143 s on 32 vCPUs (Intel Xeon).", "r²SCAN phonons and phonon-limited resistivity, in the DFT code, 2 runs (6 atoms): 135 to 534 s each on one H100.", "PBEsol phonons and phonon-limited resistivity, in the DFT code, 2 runs (6 atoms): 98 to 139 s each on one H100.", "RPBE phonons and phonon-limited resistivity, in the DFT code, 2 runs (6 atoms): 109 to 116 s each on one H100.", "r²SCAN with spin–orbit coupling phonons and phonon-limited resistivity, in the DFT code (6 atoms): 21,547 s on 32 vCPUs (AMD EPYC 9755).", "r²SCAN phonons and phonon-limited resistivity, in the DFT code (6 atoms): 1,863 s on 32 vCPUs (Intel Xeon).", "r²SCAN with spin–orbit coupling phonons and phonon-limited resistivity, in the DFT code (6 atoms): 579 s on one H100."]}